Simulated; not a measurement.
{"formula": "SrCoOSe", "space_group": "P6_3mc", "property": "phonon spectrum", "method": {"name": "harmonic phonons by finite displacements in r²SCAN", "program": "The DFT code for the forces and phonopy 4.13 for the interpolation, with our own scripts for the force constants and sums", "known_error": "In our tests of r²SCAN on magnetic insulators, mostly with a U, the highest optical frequency at Γ, without any longitudinal shift, was typically 1% from the measured one and at worst 35% (17 crystals), and the entropy, which lacks the spins' part, up to 22% too low (4)."}, "notes": ["The force constants are from frozen waves at 8 distinct wavevectors, on a superlattice that is at least 8 Å across.", "In its magnetic state the force constants repeat in a cell 2 times the primitive one, in which modes are counted.", "The LO–TO splitting is from Born charges and ε∞ found by perturbation theory with PBEsol+U, on the crystal as relaxed in PBEsol+U, with a U of 3.32 eV on Co, so the longitudinal modes and the highest frequency are less sure than the rest.", "The modes are counted in a larger cell than the crystal's primitive one, and each wave holds several of the crystal's own. So Γ, the zone's boundary and a wave that doubles the cell are here the larger cell's, and no frequency counts as the crystal's value at one of those.", "On a superlattice under 10 Å across the displacements may be off by 5% or more, since it has few of the long waves on which they rest.", "The sums over the modes are given whether or not the crystal survives to each temperature, and leave out anharmonicity, thermal expansion and the spins' part.", "An instability between the calculated wavevectors could be missed, as could a weak one to a uniform strain.", "The Debye temperature is that of a Debye spectrum with the same mean frequency, and can lie far from the usual one, which rests on the sound waves.", "The dispersion's lines are in the reciprocal axes of the conventional cell, and run from Γ up to the wave that doubles the cell in which modes are counted, so each point also has the modes that are folded onto it. A point with * is interpolated, which is least sure for the lowest branches, and can make a real mode imaginary. At ζ = 0 the longitudinal modes have their shift for that direction. On a superlattice under 10 Å across, a low mode with * can be off by half or more, as one was in our test of HfVGe. The moments make some equivalent directions unlike. Each line is only one of those, and its indices don't say which.", "Wavevectors q are in the reciprocal axes of the conventional cell.", "The remaining notes are on the crystal's structure and ground state.", "r²SCAN can choose the wrong magnetic order, or give one to a crystal that really has none.", "r²SCAN puts the magnetic metals Cr, Fe and Co too low in energy beside many of their compounds, so this crystal's energy above the hull may be too high."], "caution": "The crystal's structure or ground state is in some doubt; see the notes after the results.", "structure": {"cell": {"a": 4.02, "c": 11.441}, "sites": [["Sr", "2b", "1/3", "2/3", 0], ["Co", "2a", 0, 0, 0.2243], ["O", "2a", 0, 0, 0.0633], ["Se", "2b", "1/3", "2/3", 0.2966]], "relaxed_in": "r²SCAN", "starting_structure": "a calculated one from the Alexandria database"}, "values": {"has_imaginary_modes": false, "highest_frequency_cm-1": 640, "dispersion_in_the_larger_cell_cm-1": {"(ζ, 0, 0)": {"ζ = 0": [0, 0, 0, 62, 62, 70, 75, 76, 79, 80, 86, 97, 102, 103, 110, 111, 112, 122, 126, 132, 133, 140, 172, 179, 197, 197, 200, 211, 213, 215, 215, 215, 216, 217, 223, 230, 319, 320, 328, 329, 330, 369, 372, 377, 542, 544, 572, 640], "ζ = 1/4*": [48, 58, 68, 73, 78, 84, 90, 95, 97, 100, 101, 104, 106, 108, 122, 123, 128, 133, 138, 141, 143, 144, 160, 164, 189, 194, 195, 197, 210, 210, 212, 213, 215, 215, 226, 227, 319, 326, 329, 330, 359, 361, 366, 376, 543, 544, 558, 579], "ζ = 1/2": [69, 69, 79, 79, 80, 80, 85, 85, 109, 109, 110, 110, 111, 111, 121, 121, 132, 132, 133, 133, 174, 174, 180, 180, 198, 198, 200, 200, 207, 207, 208, 208, 216, 216, 217, 217, 318, 318, 319, 319, 369, 369, 377, 377, 544, 544, 546, 546]}, "(ζ, ζ, 0)": {"ζ = 0": [0, 0, 0, 62, 62, 70, 75, 76, 79, 80, 86, 97, 102, 103, 110, 110, 112, 122, 126, 132, 133, 140, 172, 179, 197, 197, 200, 211, 213, 215, 215, 215, 216, 220, 223, 228, 319, 320, 328, 329, 330, 369, 372, 377, 542, 544, 572, 640], "ζ = 1/3*": [65, 67, 74, 80, 80, 86, 89, 106, 106, 109, 112, 115, 116, 117, 118, 119, 122, 134, 145, 146, 153, 154, 161, 168, 189, 191, 192, 194, 206, 211, 211, 212, 213, 214, 224, 225, 320, 322, 333, 335, 356, 360, 364, 377, 539, 539, 554, 571], "ζ = 1/2": [69, 69, 79, 79, 80, 80, 85, 85, 109, 109, 110, 110, 111, 111, 121, 121, 132, 132, 133, 133, 174, 174, 180, 180, 198, 198, 200, 200, 207, 207, 208, 208, 216, 216, 217, 217, 318, 318, 319, 319, 369, 369, 377, 377, 544, 544, 546, 546]}, "(0, 0, ζ)": {"ζ = 0": [0, 0, 0, 62, 62, 70, 75, 76, 79, 80, 86, 97, 97, 102, 110, 110, 112, 122, 126, 132, 133, 172, 174, 179, 197, 197, 205, 211, 213, 215, 215, 215, 216, 216, 223, 224, 319, 320, 328, 329, 329, 330, 369, 377, 542, 544, 637, 640], "ζ = 1/4*": [19, 19, 30, 52, 52, 71, 78, 81, 82, 82, 85, 85, 95, 95, 109, 110, 114, 121, 132, 133, 140, 169, 173, 178, 198, 198, 207, 212, 212, 214, 215, 215, 216, 216, 223, 223, 319, 320, 328, 329, 329, 330, 370, 376, 542, 544, 638, 640], "ζ = 1/2": [36, 36, 37, 37, 59, 59, 74, 74, 84, 84, 90, 90, 90, 90, 109, 109, 118, 118, 132, 132, 157, 157, 175, 175, 198, 198, 211, 211, 212, 212, 215, 215, 216, 216, 223, 223, 319, 319, 329, 329, 329, 329, 373, 373, 543, 543, 640, 640]}}, "density_of_states": {"bin_width_cm-1": 40, "percent_of_modes": [1, 11, 20, 15, 12, 17, 0, 1, 9, 7, 0, 0, 0, 6, 2, 1]}, "mean_frequency_cm-1": 210, "mean_frequency_by_element_cm-1": {"Sr": 130, "Co": 185, "O": 380, "Se": 145}, "debye_temperature_of_the_mean_frequency_K": 403, "widest_gap_cm-1": 162, "branch_groups": [{"branches": 24, "range_cm-1": [0, 180], "kinetic_energy_percent": {"Sr": 43, "Se": 33, "Co": 20}}, {"branches": 12, "range_cm-1": [189, 231], "kinetic_energy_percent": {"Co": 54, "Se": 33}}, {"branches": 8, "range_cm-1": [317, 377], "kinetic_energy_percent": {"O": 92}}, {"branches": 4, "range_cm-1": [539, 640], "kinetic_energy_percent": {"O": 83, "Co": 17}}], "zero_point_energy_meV_per_atom": 39.1, "vibrational_free_energy_meV_per_atom": {"50 K": 39, "100 K": 35, "200 K": 18, "298 K": -10, "600 K": -135, "1000 K": -359}, "vibrational_entropy_J_per_K_mol_atoms": {"50 K": 3.3, "100 K": 10.4, "200 K": 22.4, "298 K": 30.9, "600 K": 47.4, "1000 K": 59.9}, "isochoric_heat_capacity_J_per_K_mol_atoms": {"50 K": 6.7, "100 K": 14.0, "200 K": 20.2, "298 K": 22.4, "600 K": 24.2, "1000 K": 24.7}, "isochoric_specific_heat_at_298_K_J_per_g_K": 0.371, "mean_on_site_force_constant_N_per_m": {"Sr": 108, "Co": 159, "O": 152, "Se": 113}, "rms_displacement_along_one_axis_at_298_K_Å": {"Sr": 0.096, "Co": 0.096, "O": 0.1, "Se": 0.093}, "rms_displacement_along_one_axis_at_0_K_Å": {"Sr": 0.042, "Co": 0.046, "O": 0.06, "Se": 0.042}, "rms_displacement_by_axis_at_298_K_Å": {"Sr": {"c": 0.108, "perpendicular to c": 0.09}, "Co": {"c": 0.095, "perpendicular to c": 0.097}, "O": {"c": 0.097, "perpendicular to c": 0.101}, "Se": {"c": 0.096, "perpendicular to c": 0.091}}}, "ground_state": {"method": "r²SCAN", "program": "dft", "energy_above_hull_meV_per_atom": 23, "magnetic_order": "antiferromagnetic"}, "notes_on_the_results": {"notes": ["At Γ the optical modes are at 62, 62, 70, 75, 76, 79, 80, 86, 97, 97, 102, 110, 110, 112, 122, 126, 132, 133, 140, 172, 179, 197, 197, 200, 211, 213, 215, 215, 215, 216, 216, 223, 224, 319, 320, 328, 329, 329, 330, 369, 377, 542, 544, 572 and 640 cm⁻¹. That is without the field of a longitudinal wave, which raises no mode above the highest.", "On the zone's boundary, where a wave doubles the cell, the lowest mode at each point is 36 cm⁻¹ at q = (0, 0, 1/2), 51 cm⁻¹ at q = (1/4, 0, 0), 61 cm⁻¹ at q = (1/4, 0, 1/2), 69 cm⁻¹ at q = (1/2, 0, 0), 73 cm⁻¹ at q = (1/2, 0, 1/2), 74 cm⁻¹ at q = (1/4, 1/4, 0) and 80 cm⁻¹ at q = (1/4, 1/4, 1/2). The softest has 36% of its kinetic energy on Sr, 33% on Se and 25% on Co, and moves the atoms mostly perpendicular to c.", "The forces are those of its calculated antiferromagnetic order at 0 K.", "The remaining notes are on the crystal's structure and ground state.", "A non-collinear magnetic order, of which none was calculated, is likely to be lower.", "In its magnetic order, a distortion shifts atoms by up to 0.01 Å, which is averaged out in the structure that is given.", "Without a U, the gap in r²SCAN of a compound with moments on an open d shell can be several times too narrow."]}, "run_times": {"this_property": ["r²SCAN single point, 112 runs (spin-polarised): from 28 s (32 atoms, 48 k-points) to 2.9 min (64 atoms, 24 k-points) on 16 vCPUs (AMD EPYC), summing to 2.6 h.", "PBEsol+U single point, 2 runs (32 atoms, 18 k-points, spin-polarised): 38 to 84 s each on 4 vCPUs.", "PBEsol+U single point (32 atoms, 72 k-points, spin-polarised): 48 s on 16 vCPUs (AMD EPYC).", "PBEsol+U search for the lowest filling of the orbitals (32 atoms, 8 k-points, spin-polarised, light settings): 41 s on 16 vCPUs (AMD EPYC).", "PBEsol+U relaxation (32 atoms, 18 k-points, spin-polarised, 5 steps): 30 s on 16 vCPUs (AMD EPYC).", "PBEsol+U single point with band energies, 3 runs (32 atoms, 72 k-points, spin-polarised): from 64 s (bands at 8 k-points) to 2.4 min (bands at 55 k-points) on 16 vCPUs (AMD EPYC), summing to 4.6 min.", "PBEsol+U DFPT permittivity and Born charges with their ground state (32 atoms, 24 k-points, further k-points of its own for the field's response, spin-polarised): 2.8 min on 16 vCPUs (AMD EPYC).", "phonopy, phonon spectrum and thermal properties from given force constants (16 atoms): 4 s on 4 vCPUs (AMD EPYC).", "phonopy, phonon density of states from given force constants (16 atoms): 3 s on 4 vCPUs (AMD EPYC).", "phonopy, phonon dispersion from given force constants (16 atoms): 2 s on 4 vCPUs (AMD EPYC).", "Together these used 45 vCPU-hours."]}}